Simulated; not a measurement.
{"formula": "CaS", "space_group": "Fm-3m", "property": "the optical frequencies, with the atoms that move in each", "method": {"name": "lattice dynamics at Γ, starting from the crystal as relaxed in revTPSS", "program": "VASP 6.6.1", "run_in": "revTPSS", "as_run": ["VASP calculated the vibrations at Γ from displacements in revTPSS, for the relaxed crystal."], "in_general": "The harmonic frequencies at the zone centre of the primitive cell are calculated in the ground state's own method and magnetic order, for a metal or an insulator. They leave out the longitudinal shift, anharmonicity and the rest of the zone, so they can't show that a crystal is stable. Against 15 or more crystals' measurements, r²SCAN's and HSE06's highest frequency was typically 2 or 3% off, more if soft. Our DFT code gives the force constants, or VASP the forces on displaced atoms, from which our own scripts take them. The scripts impose the crystal's symmetry and the acoustic sum rule, and find the modes."}, "notes": ["VASP calculated the vibrations at Γ from displacements in revTPSS, for the relaxed crystal."], "structure": {"cell": {"a": 5.695}, "sites": [["Ca", "4a", 0, 0, 0], ["S", "4b", 0.5, 0.5, 0.5]], "relaxed_in": "revTPSS", "starting_structure": "a measured one from the Crystallography Open Database"}, "values": {"lowest_optical_vibration_at_Γ_in_cm⁻¹": 228, "highest_vibration_at_Γ_without_the_longitudinal_shift_in_cm⁻¹": 228}, "notes_on_the_results": {"notes": ["Optical vibrations at Γ in cm⁻¹: 228 (×3). Its kinetic energy is 56% S and 44% Ca. In a polar crystal these are the transverse frequencies.", "Each element's frequency in cm⁻¹, if one of its atoms moved in every primitive cell, all in step, with the other atoms held, as a root mean square over sites and directions: Ca 152 and S 170. The root mean square of all the frequencies at Γ, with the three acoustic ones as zero, is 161 cm⁻¹."]}, "run_times": {"this_calculation": ["VASP, revTPSS forces in one displaced cell for Γ phonons, 2 runs (2 atoms, 6×6×6 k-mesh): 15 to 27 s each on 16 vCPUs (AMD EPYC)."]}}